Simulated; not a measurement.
{"formula": "IrCu6Zn10", "space_group": "P-31m", "property": "Bader charges", "method": {"name": "r²SCAN, with Bader's analysis of the density", "program": "our DFT code", "known_error": "In our tests on over 100 crystals, our DFT code's and VASP's mean charges of an element differed by 0.01 e in the median, and by about 0.3 e at most, in perchlorates, where our DFT code's match a calculation with all the electrons."}, "notes": ["Sites are numbered by element in the order of the structure's list, and are given only where an element's atoms differ by 0.05 e or more.", "A Bader charge is not an oxidation state: in a salt it's usually smaller, and in an alloy it also counts how the atoms share the space.", "Our own script averages the atoms' charges, and gives any maximum of the density on a bond between two like atoms of a non-metal or metalloid to those atoms.", "Electrons between the atoms, as in an electride, count as an atom's unless the density has a maximum there.", "The values leave out spin–orbit coupling."], "structure": {"cell": {"a": 7.158, "c": 5.042}, "sites": [["Ir", "1a", 0, 0, 0], ["Cu", "6k", 0.362, 0, 0.1811], ["Zn", "2c", "1/3", "2/3", 0], ["Zn", "2d", "1/3", "2/3", 0.5], ["Zn", "6k", 0.2869, 0, 0.6796]], "relaxed_in": "r²SCAN", "starting_structure": "a calculated one from the Alexandria database"}, "values": {"mean_charges_e": {"Ir": -0.89, "Cu": -0.17, "Zn": 0.19}, "charges_of_unlike_sites_e": {"Zn1": 0.11, "Zn2": 0.13, "Zn3": 0.24}, "mean_basin_volumes_Å3": {"Ir": 20.3, "Cu": 12.7, "Zn": 12.7}}, "ground_state": {"method": "r²SCAN", "program": "our DFT code", "energy_above_hull_meV_per_atom": 102, "magnetic_order": "none"}, "run_times": {"this_property": ["Our DFT code, r²SCAN single point with Bader charges (17 atoms, 490 k-points): 38 s on 16 vCPUs (Intel Xeon)."]}}